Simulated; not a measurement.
{"formula": "BeVF4", "space_group": "Cmcm", "property": "magnetocrystalline anisotropy and orbital moments", "method": {"name": "r²SCAN with spin–orbit coupling, in the projected form, by second variation, without the spins' canting", "program": "dft", "known_error": "On insulators with first-row d³ or high-spin d⁵ ions in our tests, it missed the measured anisotropy by up to 0.35 meV per magnetic atom. On eight of those in the DFT code, second variation missed by up to 0.13 meV, which was half of that crystal's measured value, and gave the wrong sign for one with a tiny anisotropy. r²SCAN has no unique form for spins that can tilt. On 60 random magnets with small cells, in the DFT code but with older PAW data and coarser k-meshes, the spin–orbit part in its multicollinear form, which we trust less, differed from the projected form's by a median of 21%, and had the other sign for 6."}, "notes": ["Spin–orbit coupling is added to the collinear state by second variation. In r²SCAN the spin moments within atomic spheres are V ±2.25 μB. This calculation leaves out the U, so its moments and gap differ from the ground state's. Without spin–orbit coupling, and on a rough k-mesh, the gap is about 2.8 eV.", "The anisotropy is for 0 K, and includes the dipolar energy. We haven't tested the orbital moments against measurements.", "The remaining notes are on the crystal's structure and ground state.", "In our tests on five chlorides and bromides, the gap in r²SCAN with a U was up to 1.5 eV too narrow. We have tested no fluoride, whose gap may be several eV too narrow.", "r²SCAN+U can choose the wrong magnetic order, or give one to a crystal that really has none."], "caution": "Some of these results are doubtful; see the notes after them.", "values": {"anisotropy_constant_MJ_per_m3": 0.045, "anisotropy_energy_meV_per_magnetic_atom": 0.019, "easy_axis": "a", "hard_axis": "c", "direction_is_clear_of_the_known_error": false, "orbital_moments_μB": {"spins along a": {"V": -0.027}, "spins along b": {"V": -0.027}}}, "structure": {"cell": {"a": 5.348, "b": 7.901, "c": 6.491}, "sites": [["Be", "4c", 0, 0.3586, 0.25], ["V", "4a", 0, 0, 0], ["F", "8f", 0, 0.2554, 0.0534], ["F", "8g", 0.2443, 0.4737, 0.25]], "relaxed_in": "r²SCAN+U (U = 1 eV on V)", "starting_structure": "a calculated one from the Alexandria database"}, "ground_state": {"method": "r²SCAN+U", "program": "dft", "energy_above_hull_meV_per_atom": 33, "magnetic_order": "antiferromagnetic"}, "notes_on_the_results": {"notes": ["In the calculated order, spins are opposed in all of the V–V pairs at 3.25 Å. The real crystal's pattern can be another.", "The easiest direction comes out as a. Spins along b cost 0.0191 meV per magnetic atom more, and along c, the hardest, 0.0621. The barrier between the first two is K = 0.045 MJ/m³. K is less than semilocal functionals usually miss by in an insulator, so which direction is easier isn't settled.", "In meV per magnetic atom, the energy along b less that along a is made of +0.0164 from spin–orbit coupling in second variation and +0.0027 from the dipolar fields between the atoms (without a sample's shape). Half the change in each element's spin–orbit energy is Be +0.0000, V +0.0150, F +0.0013. That splits what two elements cause together equally between them, and would add up to the first part if second order were exact.", "Orbital moments are means over a site's atoms, projected on orthogonalised (Löwdin) atomic orbitals, in second variation, and positive where parallel to the atom's spin.", "The dipolar part is summed over the spin density of the run without spin–orbit coupling. It leaves out each atom's field on itself, taking an atom to be all the points that lie nearest to it. With touching spheres as the atoms, it would be +0.0083 meV per magnetic atom, in place of +0.0027.", "In its projected form, r²SCAN sees the spin density only along the direction that is being tested, so a tilt of the spins away from that direction has no exchange field. Symmetry lets the spins cant when they lie along some of these directions. The projected form leaves out the energy of that canting, which can exceed the whole anisotropy, and reverse its sign. Second variation in the multicollinear form, which includes canting but can also give an ion a false anisotropy, above all one of spin ½, would make the whole energy along b less that along a +0.0200 meV per magnetic atom, in place of +0.0191.", "The finest k-mesh has 432 points, with a smearing of 0.05 eV. The directions are compared by their free energies at that smearing. The PAW data and the cutoff, of 627 eV, are the defaults of the DFT code."]}, "run_times": {"this_property": ["r²SCAN single point (24 atoms, 54 k-points, spin-polarised): 14 s on 4 vCPUs (Intel Xeon).", "NumPy and SciPy, dipolar sum over the spin density: 13 s on 4 vCPUs (Intel Xeon).", "r²SCAN single point with force-theorem magnetic anisotropy, continued from the converged state, 2 runs (24 atoms, 54 k-points, 432-point k-mesh for the non-self-consistent bands, spin-polarised): 3.4 to 5.5 min each on 4 vCPUs (Intel Xeon).", "Together these used 37 vCPU-minutes."]}}